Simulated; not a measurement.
{"conductor": "OsAl (CsCl type)", "space_group": "Pm-3m (221)", "shape": "a free-standing wire along [100]", "atoms_in_the_bare_cut's_repeat": "Al19Os19", "nominal_diameter_nm_at_r²SCAN's_lattice": 1.47, "series": ["The wires of OsAl (CsCl type) along [100]"], "about": "The ballistic conductance counts the channels that are open along the current, with the atoms at rest. It's the most that this perfect periodic structure could pass, with ideal contacts, and isn't a resistivity: a real line conducts far less once it's longer than a mean free path, and roughness can scatter its surface's states most.", "method": "Plane-wave PAW DFT in VASP, in r²SCAN, PBEsol and RPBE, at 450 eV, with the datasets Al and Os, about 11 Å of vacuum and no dipole correction. The structure is r²SCAN's, and in PBEsol and RPBE it's scaled evenly to that method's own bulk volume, without being relaxed again. The self-consistent run, which gives the work function, has a Gaussian smearing of 0.06 eV, and k-points that span 60 Å or more. In its fixed potential we took the bands and their slopes at 63 k-points in r²SCAN, on a mesh that is 3 times as fine near the Fermi level. Our own script then continued each level linearly across its cell of that mesh, found the chemical potential at 300 K, and averaged the number of open channels over the electrons' energies. The bulk's values are calculated likewise, along the same direction. The nominal diameter and cross-section are those of a cylinder that holds the conductor's atoms at the bulk's mean volume for an atom. The excess energy is at 0 K, over as much of the bulk crystal as its atoms make. 1 fΩ m² is 10⁻¹⁵ Ω m², and one quantum is 77.5 µS.", "structure_found_by": "Of the round cuts of about this diameter through the crystal, we took the one that breaks the fewest bonds for its girth and keeps near the formula, by a count of bonds and not by DFT. It keeps r²SCAN's bulk lattice along its axis, in the shortest repeat. PBEsol relaxed all its atoms, both as cut and from a shaken start with no symmetry. The shaken one ended no lower, to within 11 meV, so r²SCAN then relaxed the other. Longer repeats and other packings weren't searched, so it needn't be the lowest form, and a real wire might reconstruct or break up. r²SCAN's relaxation has 0.1 eV of smearing, and k-points that span 80 Å or more. With those it also tried a start with parallel moments and one with mixed signs. The cell is 0.134 eV lower with moments, so it was relaxed again with them, and the other methods start from those. Each method's final run also started from larger moments, whose state is taken, with no further relaxation, if it's over 3 meV lower. Another magnetic order may be lower still.", "tests": "Our sums gave free electrons' exact conductance within 1% in one, two and three dimensions, but they can miscount at a node or a small gap, usually upwards, unless the mesh there is very fine. Several metals' bulk conductances are within about 1% of those that a second code, our DFT code, gave by another method, and CoSi's and CuAl2's within 3%. A finer mesh moved most tested bulks' by at most about 1%. In six wires, of Cu, Ru, Mo, NiAl, CoSi and NbAs, a cutoff of 600 eV, 5 Å more vacuum or denser k-points in the self-consistent run moved r²SCAN's conductance by at most 1.3%, its excess energy by 0.2% and its work function by 0.09 eV (2%). Two other settings matter more. ", "lab_check": "The conductance hasn't been checked against measurements. The work functions missed our check, on 24 clean faces of ten elements, in films of 1.5 nm or more, against Derry, Kern and Worth's recommended values (as arXiv:1902.07811 quotes them). On average r²SCAN's were 0.28 eV (5.9%) off, PBEsol's 0.20 eV (4.2%) and RPBE's 0.41 eV (8.7%), mostly too low, where our mark was 5%. Their changes between faces were 38 to 43% off, against a mark of 35%, though about 89% had the right sign.", "doubts": ["Some of these results are doubtful; see the notes after them."], "results": {"r²SCAN": {"ballistic_conductance_along": {"[100]": {"in_quanta_of_2e2_over_h": 17.9, "per_area_of_the_cross_section_per_fOhm_m2": 0.813, "the_bulk's_per_fOhm_m2": 1.26, "over_the_bulk's": 0.646, "quanta_with_the_chemical_potential_shifted_by_eV": {"-0.2": 21.6, "-0.1": 18.8, "+0.1": 17.3, "+0.2": 15.6}, "percent_in_the_up_spin": 48, "conductivity_over_the_bulk's_if_all_states_had_one_lifetime": 0.443}}, "density_of_states_at_the_chemical_potential_per_eV_and_atom_of_the_conductor": 0.687, "the_bulk's_density_of_states": 0.623, "work_function_eV": 4.56, "excess_energy_eV_per_atom": 0.654, "excess_energy_per_nominal_surface_J_m2": 2.87, "moments_in_the_atoms'_spheres_muB": {"least": -0.26, "most": 0.62, "sum": 1.72}}, "PBEsol": {"lengths_scaled_by": 0.9991, "ballistic_conductance_along": {"[100]": {"in_quanta_of_2e2_over_h": 18.2, "per_area_of_the_cross_section_per_fOhm_m2": 0.827, "the_bulk's_per_fOhm_m2": 1.27, "over_the_bulk's": 0.653, "quanta_with_the_chemical_potential_shifted_by_eV": {"-0.2": 22.9, "-0.1": 19.8, "+0.1": 17.7, "+0.2": 16.9}, "percent_in_the_up_spin": 51, "conductivity_over_the_bulk's_if_all_states_had_one_lifetime": 0.428}}, "density_of_states_at_the_chemical_potential_per_eV_and_atom_of_the_conductor": 0.923, "the_bulk's_density_of_states": 0.643, "work_function_eV": 4.68, "excess_energy_eV_per_atom": 0.673, "excess_energy_per_nominal_surface_J_m2": 2.96, "moments_in_the_atoms'_spheres_muB": {"least": 0.0, "most": 0.1, "sum": 0.45}}, "RPBE": {"lengths_scaled_by": 1.0117, "ballistic_conductance_along": {"[100]": {"in_quanta_of_2e2_over_h": 17.9, "per_area_of_the_cross_section_per_fOhm_m2": 0.795, "the_bulk's_per_fOhm_m2": 1.23, "over_the_bulk's": 0.645, "quanta_with_the_chemical_potential_shifted_by_eV": {"-0.2": 23.2, "-0.1": 20.3, "+0.1": 17.7, "+0.2": 16.4}, "percent_in_the_up_spin": 49, "conductivity_over_the_bulk's_if_all_states_had_one_lifetime": 0.435}}, "density_of_states_at_the_chemical_potential_per_eV_and_atom_of_the_conductor": 0.87, "the_bulk's_density_of_states": 0.683, "work_function_eV": 4.45, "excess_energy_eV_per_atom": 0.575, "excess_energy_per_nominal_surface_J_m2": 2.46, "moments_in_the_atoms'_spheres_muB": {"least": -0.03, "most": 0.37, "sum": 1.47}}, "PBEsol+SOC": {"no_result": "It's magnetic in PBEsol, and we added spin–orbit coupling only where there are no moments."}}, "agreement_on_the_conductance_per_area": {"[100]": {"range_across_methods_as_percent_of_their_mean": 4, "it_is": "below the bulk's in every method"}}, "inside_the_wire": {"about": "In r²SCAN. The shares of the conductance along [100] weigh each state by its projections on the atoms' spheres, which favour d orbitals.", "a_bond_joins_atoms_of_the_ideal_cut_within_A": 3.12, "percent_of_the_bulk's_bonds_lost": 17, "mean_change_in_a_bond's_length_percent": -0.8, "widest_distance_across_between_nuclei_A": 13.9, "percent_of_atoms_that_lost_a_bond": 58, "percent_of_the_conductance_on_those": 59}, "structure_in_r²SCAN": {"repeat_A": [[2.9976, 0.0, 0.0]], "currents'_directions": {"[100]": [1.0, 0.0, 0.0]}, "atoms_A": [["Al", 0.0, 5.533, 10.145], ["Os", 1.499, 7.037, 11.65], ["Os", 1.499, 7.019, 8.655], ["Os", 1.499, 4.044, 11.632], ["Al", 0.0, 8.49, 10.154], ["Al", 0.0, 5.542, 13.103], ["Os", 1.499, 4.056, 8.668], ["Al", 0.0, 8.534, 13.146], ["Al", 0.0, 5.543, 7.155], ["Al", 0.0, 2.544, 10.156], ["Os", 1.499, 9.964, 11.67], ["Os", 1.499, 7.057, 14.576], ["Al", 0.0, 8.48, 7.152], ["Al", 0.0, 2.541, 13.091], ["Os", 1.499, 9.956, 8.646], ["Os", 1.499, 4.034, 14.569], ["Os", 1.499, 7.041, 5.567], ["Os", 1.499, 0.956, 11.653], ["Al", 0.0, 11.289, 10.167], ["Al", 0.0, 5.555, 15.901], ["Al", 0.0, 2.53, 7.142], ["Os", 1.499, 10.02, 14.631], ["Os", 1.499, 4.008, 5.702], ["Os", 1.499, 1.091, 8.62], ["Al", 0.0, 11.504, 13.134], ["Al", 0.0, 8.523, 16.116], ["Os", 1.499, 10.146, 5.823], ["Os", 1.499, 1.211, 14.758], ["Al", 0.0, 11.626, 7.295], ["Al", 0.0, 2.682, 16.238], ["Al", 0.0, 5.439, 4.343], ["Al", 0.0, -0.267, 10.051], ["Os", 1.499, 12.92, 11.43], ["Os", 1.499, 6.818, 17.531], ["Al", 0.0, 8.718, 4.432], ["Al", 0.0, -0.179, 13.33], ["Os", 1.499, 12.989, 9.021], ["Os", 1.499, 4.409, 17.6]], "their_moments_muB": [0.0, -0.08, -0.04, -0.04, 0.0, 0.0, -0.04, 0.0, 0.0, 0.0, 0.01, 0.01, 0.0, 0.0, 0.05, 0.05, -0.02, -0.02, -0.01, -0.01, 0.0, -0.22, -0.02, -0.02, 0.0, 0.0, -0.06, -0.06, 0.0, 0.0, 0.0, 0.0, 0.55, 0.55, 0.0, 0.0, 0.61, 0.61]}, "notes_on_the_results": {"doubts": ["It has moments in r²SCAN, unlike the bulk in these runs. r²SCAN tends to overestimate a metal's moments, so they may be too large or spurious.", "The methods differ by over half on the largest moment, which is part of their spread."]}, "run_times": ["r²SCAN relaxation of a bulk crystal, in VASP (2 atoms): 13 s on 16 vCPUs (AMD EPYC).", "r²SCAN bands of a bulk crystal, in VASP (2 atoms): 427 s on 16 vCPUs (AMD EPYC).", "PBEsol relaxation of a bulk crystal, in VASP, 2 runs (2 atoms): 7 to 10 s each on 16 vCPUs (AMD EPYC, Intel Xeon).", "PBEsol bands of a bulk crystal, in VASP (2 atoms): 176 s on 16 vCPUs (AMD EPYC).", "RPBE relaxation of a bulk crystal, in VASP, 2 runs (2 atoms): 8 to 12 s each on 16 vCPUs (AMD EPYC).", "RPBE bands of a bulk crystal, in VASP (2 atoms): 134 s on 16 vCPUs (Intel Xeon).", "PBEsol bands with spin–orbit coupling of a bulk crystal, in VASP (2 atoms): 697 s on 16 vCPUs (AMD EPYC).", "PBEsol relaxation of a wire, in VASP, 2 runs (38 atoms): 940 to 2,700 s each on 32 vCPUs (AMD EPYC, Intel Xeon).", "r²SCAN relaxation of a wire, in VASP, 2 runs (38 atoms): 2,100 to 3,230 s each on 32 vCPUs (AMD EPYC).", "r²SCAN single point of a wire, in VASP, 3 runs (38 atoms): 1,622 to 2,342 s each on 32 vCPUs (AMD EPYC, Intel Xeon).", "r²SCAN bands of a wire, in VASP (38 atoms): 4,510 s on 32 vCPUs (AMD EPYC).", "r²SCAN single point of a bulk crystal, in VASP (2 atoms): 49 s on 16 vCPUs (AMD EPYC).", "PBEsol bands of a wire, in VASP (38 atoms): 3,468 s on 32 vCPUs (AMD EPYC).", "PBEsol single point of a wire, in VASP (38 atoms): 662 s on 32 vCPUs (AMD EPYC).", "PBEsol single point of a bulk crystal, in VASP (2 atoms): 35 s on 16 vCPUs (AMD EPYC).", "RPBE bands of a wire, in VASP (38 atoms): 3,405 s on 32 vCPUs (AMD EPYC).", "RPBE single point of a wire, in VASP (38 atoms): 791 s on 32 vCPUs (AMD EPYC).", "RPBE single point of a bulk crystal, in VASP (2 atoms): 19 s on 16 vCPUs (AMD EPYC)."]}